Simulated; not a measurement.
{"formula": "YMgZnIn", "space_group": "F-43m", "property": "orbital make-up of the electronic states", "method": {"name": "r²SCAN, with Löwdin's projections of the states", "program": "our DFT code", "known_error": "In our tests on 61 crystals, our DFT code and VASP agreed within 0.05 eV on a centre and 1 point on a share nine times in ten, but another choice of orbitals often changes a share by 10 to 60% of itself, and typically moves a centre by 0.1 eV, or by 0.3 for an early metal's d and 0.7 for a metal's p."}, "notes": ["Our DFT code projects the states on free atoms' orbitals, made orthogonal by Löwdin's method, and our own script averages over energy, so counts and shares are approximate.", "A shell's centre is the mean energy of the middle 80% of its filled states, over all its element's atoms, and its marks are the means around their 10% and 90% points. Its count includes its share of the bonds, so a formally empty shell has one too.", "In our tests against measurement (in arXiv:1505.05245 and arXiv:2007.11150), r²SCAN put the d states of Zn and Cd 1.6 to 3.2 eV too high.", "Energies are from the Fermi level, and states are counted down to −17 eV. A shell may have gaps between its marks, so its centre is a mean and needn't be a level. Weight in a distant band can pull a mark far out, and the centre too.", "Densities of states are of both spins, and are converged to about 5%, except beside narrow peaks and in dips. Those at the Fermi level are averaged over about 0.1 eV, so beside a steep edge they take in its tail.", "The rest of the states lies in shells that aren't named, such as most elements' outer s, or in no orbital, as between the atoms. Most metals' empty p shells aren't projected on, so their neighbours' counts and shares take in part of that weight.", "The d shell of Y is wide enough to take in part of the neighbours' states, so its weight in the filled states and at the Fermi level can be too high.", "These states are calculated without spin–orbit coupling, which would split In 5p."], "structure": {"cell": {"a": 7.067}, "sites": [["Y", "4a", 0, 0, 0], ["Mg", "4b", 0.5, 0.5, 0.5], ["Zn", "4c", 0.25, 0.25, 0.25], ["In", "4d", 0.75, 0.75, 0.75]], "relaxed_in": "r²SCAN", "starting_structure": "a calculated one from the Alexandria database"}, "values": {"filled_shells": {"Y 4d": {"electrons_per_atom": 2.7, "centre_eV": -2.52, "lower_mark_eV": -5.7, "upper_mark_eV": -0.6}, "Zn 3d": {"electrons_per_atom": 10.0, "centre_eV": -7.73, "lower_mark_eV": -7.8, "upper_mark_eV": -7.7}, "In 5s": {"electrons_per_atom": 1.3, "centre_eV": -6.36, "lower_mark_eV": -8.0, "upper_mark_eV": -3.8}, "In 5p": {"electrons_per_atom": 3.0, "centre_eV": -2.68, "lower_mark_eV": -5.5, "upper_mark_eV": -1.0}}, "states_at_the_fermi_level_per_eV_per_atom": 0.25, "mean_states_per_eV_per_atom_in_ranges_from_the_fermi_level": {"−1.5 to 0 eV": 0.29, "−0.3 to 0 eV": 0.18, "0 to 0.3 eV": 0.31, "0 to 1.5 eV": 0.59}, "shares_at_the_fermi_level_percent": {"Y 4d": 45, "In 5p": 17, "In 5s": 4, "the rest": 34}, "states_at_the_fermi_level_per_eV_per_atom_of_its_element": {"Y 4d": 0.44, "Zn 3d": 0.004, "In 5s": 0.035, "In 5p": 0.17}}, "ground_state": {"method": "r²SCAN", "program": "our DFT code", "energy_above_hull_meV_per_atom": 87, "magnetic_order": "none"}, "notes_on_the_results": {"notes": ["Within 1.5 eV of the Fermi level the density of states, per eV and atom and averaged over about 0.1 eV, is highest (1.36) at the upper end of that range. Within 1.5 eV of the Fermi level it is lowest (0.16) at −0.25 eV."]}, "run_times": {"this_property": ["Our DFT code, r²SCAN single point with density of states (4 atoms, 9×9×9 k-mesh, 16×16×16 k-mesh for the density of states): 13 s on 4 vCPUs (AMD EPYC)."]}}